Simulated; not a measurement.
{"series": "One layer on GaSe-type GaInS₂ (S–Ga–In–S from the bottom), parallel, on a common lattice", "what_changes": "the upper layer", "about": "These values are gathered from the members' own records, and the series may have further members that aren't given here. A pair of members is compared in the methods that have both. The methods disagree on it if two put it in opposite orders, each by more than any stated margin, and it's otherwise too close to tell if one is within that margin. Signs are counted likewise. A percentage is null where the mean size is within the margin. Agreement between methods doesn't show that they're right.", "quantities": [{"quantity": "the size of the change in the potential's step between the two hollow stackings, in mV", "methods_and_checks": ["Plane-wave PAW DFT in VASP, for free-standing layers with static nuclei, each in its method's own structure. Any values in HSE06 or the RPA are instead single points on the r²SCAN+rVV10 structures. Each layer's type of structure is assumed, and it may never have been made in that form. r²SCAN+rVV10's steps are 10% off measured ones in bilayers and 20% in thicker stacks, for BN and dichalcogenides. It puts MoS₂'s above those of WS₂, MoSe₂ and WSe₂, where the one study of all four puts it lowest. Barriers, binding energies and gaps weren't checked against measurements, and the one wall's width that was is 51% too large. "], "members": [{"member": "GaSe-type GaInS₂ (S–Ga–In–S from the bottom)", "r²SCAN+rVV10": 0.2, "LDA": 23.1, "HSE06-D3(BJ)": 5.4}, {"member": "GaSe-type GaInS₂ (S–In–Ga–S from the bottom)", "r²SCAN+rVV10": 4.9, "LDA": 16.6, "HSE06-D3(BJ)": 7.0}], "agreement": {"margin": 1.0, "all methods": {"on_each_member's_sign": {"agree": 1, "disagree": 0, "too_close_to_tell": 1}, "on_each_pair's_order": {"agree": 0, "disagree": 1}}, "LDA against r²SCAN+rVV10": {"on_each_member's_sign": {"agree": 1, "disagree": 0, "too_close_to_tell": 1}, "on_each_pair's_order": {"agree": 0, "disagree": 1}, "mean_difference": 17.3, "mean_absolute_difference_as_percent_of_the_mean_size": 678.4, "mean_absolute_difference_in_changes_between_members_as_percent_of_their_mean_size": 238.3}, "HSE06-D3(BJ) against r²SCAN+rVV10": {"on_each_member's_sign": {"agree": 1, "disagree": 0, "too_close_to_tell": 1}, "on_each_pair's_order": {"agree": 1, "disagree": 0}, "mean_difference": 3.65, "mean_absolute_difference_as_percent_of_the_mean_size": 143.1, "mean_absolute_difference_in_changes_between_members_as_percent_of_their_mean_size": 66.0}}}, {"quantity": "the barrier to sliding out of the lower hollow, in meV per cell"}, {"quantity": "the binding energy, in meV/Å²"}, {"quantity": "the spacing in the lower hollow, in Å", "methods_and_checks": ["Plane-wave PAW DFT in VASP, for free-standing layers with static nuclei, each in its method's own structure. Any values in HSE06 or the RPA are instead single points on the r²SCAN+rVV10 structures. Each layer's type of structure is assumed, and it may never have been made in that form. r²SCAN+rVV10's steps are 10% off measured ones in bilayers and 20% in thicker stacks, for BN and dichalcogenides. It puts MoS₂'s above those of WS₂, MoSe₂ and WSe₂, where the one study of all four puts it lowest. Barriers, binding energies and gaps weren't checked against measurements, and the one wall's width that was is 51% too large. "], "members": [{"member": "GaSe-type GaInS₂ (S–Ga–In–S from the bottom)", "r²SCAN+rVV10": 3.088, "LDA": 2.888}, {"member": "GaSe-type GaInS₂ (S–In–Ga–S from the bottom)", "r²SCAN+rVV10": 3.083, "LDA": 2.877}], "agreement": {"margin": 0.005, "all methods": {"on_each_member's_sign": {"agree": 2, "disagree": 0}, "on_each_pair's_order": {"agree": 0, "disagree": 0, "too_close_to_tell": 1}}, "LDA against r²SCAN+rVV10": {"on_each_member's_sign": {"agree": 2, "disagree": 0}, "on_each_pair's_order": {"agree": 0, "disagree": 0, "too_close_to_tell": 1}, "mean_difference": -0.203, "mean_absolute_difference_as_percent_of_the_mean_size": 6.6, "mean_absolute_difference_in_changes_between_members_as_percent_of_their_mean_size": null}}}, {"quantity": "the gap in the hollow that is lower in r²SCAN+rVV10, in eV", "methods_and_checks": ["Plane-wave PAW DFT in VASP, for free-standing layers with static nuclei, each in its method's own structure. Any values in HSE06 or the RPA are instead single points on the r²SCAN+rVV10 structures. Each layer's type of structure is assumed, and it may never have been made in that form. r²SCAN+rVV10's steps are 10% off measured ones in bilayers and 20% in thicker stacks, for BN and dichalcogenides. It puts MoS₂'s above those of WS₂, MoSe₂ and WSe₂, where the one study of all four puts it lowest. Barriers, binding energies and gaps weren't checked against measurements, and the one wall's width that was is 51% too large. "], "members": [{"member": "GaSe-type GaInS₂ (S–Ga–In–S from the bottom)", "r²SCAN+rVV10": 1.867, "LDA": 1.463, "HSE06": 2.327}, {"member": "GaSe-type GaInS₂ (S–In–Ga–S from the bottom)", "r²SCAN+rVV10": 2.008, "LDA": 1.549, "HSE06": 2.481}], "agreement": {"margin": 0.02, "all methods": {"on_each_member's_sign": {"agree": 2, "disagree": 0}, "on_each_pair's_order": {"agree": 1, "disagree": 0}}, "LDA against r²SCAN+rVV10": {"on_each_member's_sign": {"agree": 2, "disagree": 0}, "on_each_pair's_order": {"agree": 1, "disagree": 0}, "mean_difference": -0.431, "mean_absolute_difference_as_percent_of_the_mean_size": 22.3, "mean_absolute_difference_in_changes_between_members_as_percent_of_their_mean_size": 39.0}, "HSE06 against r²SCAN+rVV10": {"on_each_member's_sign": {"agree": 2, "disagree": 0}, "on_each_pair's_order": {"agree": 1, "disagree": 0}, "mean_difference": 0.466, "mean_absolute_difference_as_percent_of_the_mean_size": 24.1, "mean_absolute_difference_in_changes_between_members_as_percent_of_their_mean_size": 9.2}}}]}